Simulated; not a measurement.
{"formula": "MnTaVO6", "space_group": "P-31c", "property": "altermagnetism and spin splitting", "method": {"name": "r²SCAN+U (U = 1.7 eV on Mn and 1 eV on V)", "program": "dft", "known_error": "Its classing of a given order agreed with a second analysis for all 137 antiferromagnets in our tests, and r²SCAN overstated the largest splitting by 40% in the one metal that we set against photoemission (Yang et al., arXiv:2405.12575)."}, "notes": ["In the calculated order, spins are opposed in all of the Mn–Mn pairs at 4.56 Å and in none at 5.04 Å. The real crystal's pattern can be another.", "The remaining notes are on the crystal's structure and ground state.", "In our tests on oxides of divalent Mn or Ni, the gap in r²SCAN with a U was mostly too narrow, by up to 1.8 eV.", "r²SCAN+U can choose the wrong magnetic order, or give one to a crystal that really has none."], "caution": "The crystal's structure or ground state is in some doubt; see the notes after the results.", "values": {"is_altermagnet": true, "largest_spin_moment_within_a_sphere_μB": 4.2, "wave_type": "g", "mean_splitting_in_the_top_1_eV_of_filled_states_eV": 0.008, "mean_splitting_in_the_bottom_1_eV_of_empty_states_eV": 0.015, "largest_splitting_in_those_filled_states_eV": 0.04, "is_clearly_below_other_sorts_of_order": true, "best_other_order_less_best_altermagnet_meV_per_magnetic_atom": 1.7}, "structure": {"cell": {"a": 5.039, "c": 9.114}, "sites": [["Mn", "2b", 0, 0, 0], ["Ta", "2c", "1/3", "2/3", 0.25], ["V", "2d", "2/3", "1/3", 0.25], ["O", "12i", 0.0147, 0.3644, 0.6356]], "relaxed_in": "r²SCAN+U (U = 1.7 eV on Mn and 1 eV on V)", "starting_structure": "a calculated one from the Alexandria database"}, "ground_state": {"method": "r²SCAN+U", "program": "dft", "energy_above_hull_meV_per_atom": 89, "magnetic_order": "antiferromagnetic"}, "notes_on_the_results": {"notes": ["It is an altermagnet, of g-wave type. No translation or inversion takes one spin's atoms to the other's, but a twofold rotation does. So the two spins' bands are split, with a sign that changes across four surfaces through Γ. Of the orders that were searched, the best that isn't an altermagnet lies 1.7 meV per Mn higher. That compares the best order of each sort on the structure and k-points of the search's rougher runs, and so leaves out what each gains by relaxing. An order that alternates from cell to cell is no altermagnet. For each of the 3 distinct ways to double the cell, the one that is most like this order was also run, with no atom moved from this order's own relaxed structure. The lowest of those, which alternates across the (001) planes, lies 1.7 meV per Mn higher. The energy that is given for the best other order counts the lowest of the doubled cells too.", "The splittings leave out spin–orbit coupling, and are between each band and the same band of the other spin at its k-point. A mean splitting is over a mesh of 1,009 k-points that is skewed to keep off the planes where symmetry allows no splitting. The largest splitting found in the top 1 eV of the filled states is 0.040 eV, between −0.19 and −0.15 eV from the valence top, at a point near k = (0.37, −0.09, 0.19). Bands are paired in order of energy, which understates a splitting where they cross. Here k is in the reciprocal axes of the conventional cell.", "The remaining notes are on the crystal's structure and ground state.", "In rougher runs, whose k-points may differ, another magnetic order lies only 1.7 meV per Mn above the one that is given, and has a gap in r²SCAN+U that is about 0.3 eV narrower."]}, "run_times": {"this_property": ["r²SCAN+U single point with band energies (18 atoms, 256 k-points, bands at 504 k-points, spin-polarised): 40 s on 16 vCPUs (AMD EPYC).", "r²SCAN+U single point, 4 runs (spin-polarised): from 5 s (18 atoms, 144 k-points) to 39 s (36 atoms, 72 k-points) on 16 vCPUs (AMD EPYC), summing to 91 s.", "Together these used 35 vCPU-minutes."]}}